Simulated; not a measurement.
{"formula": "KLaTe4", "space_group": "P4/nbm", "property": "orbital make-up of the electronic states", "method": {"name": "r²SCAN+rVV10, with Löwdin's projections of the states", "program": "our DFT code", "known_error": "In our tests on 61 crystals, our DFT code and VASP agreed within 0.05 eV on a centre and 1 point on a share nine times in ten, but another choice of orbitals often changes a share by 10 to 60% of itself, and typically moves a centre by 0.1 eV, or by 0.3 for an early metal's d and 0.7 for a metal's p."}, "notes": ["Our DFT code projects the states on free atoms' orbitals, made orthogonal by Löwdin's method, and our own script averages over energy, so counts and shares are approximate.", "A shell's centre is the mean energy of the middle 80% of its filled states, over all its element's atoms, and its marks are the means around their 10% and 90% points. Its count includes its share of the bonds, so a formally empty shell has one too.", "Energies are from the valence-band top, and states are counted down to −12 eV, or −17 for K 3p, La 5d, Te 5s and Te 5p. A shell may have gaps between its marks, so its centre is a mean and needn't be a level. Weight in a distant band can pull a mark far out, and the centre too.", "The shares of the highest filled and the lowest empty state are means over any states that are degenerate with them. Those within 0.3 eV can differ, since a flatter band nearby can outweigh that state.", "The rest of the states lies in shells that aren't named, such as most elements' outer s, or in no orbital, as between the atoms. Most metals' empty p shells aren't projected on, so their neighbours' counts and shares take in part of that weight.", "The d shell of La is wide enough to take in part of the neighbours' states, so its weight in the filled states can be too high.", "The f shell of La is empty in the free atom, so its count is mixed in from other states, and its weight in the filled states depends much on the projection.", "r²SCAN puts the empty f levels of La too low, so their share of the lowest empty states can be too high.", "These states are calculated without spin–orbit coupling, which would split Te 5p.", "The remaining notes are on the crystal's structure and ground state.", "Without spin–orbit coupling, a narrow gap in r²SCAN+rVV10 of a compound of Sb, Te, Hg or Tl can be too wide as well as too narrow."], "values": {"filled_shells": {"K 3p": {"electrons_per_atom": 6.0, "centre_eV": -14.33, "lower_mark_eV": -14.4, "upper_mark_eV": -14.3}, "La 5d": {"electrons_per_atom": 1.9, "centre_eV": null, "lower_mark_eV": null, "upper_mark_eV": -1.1}, "La 4f": {"electrons_per_atom": 0.2, "centre_eV": -1.63, "lower_mark_eV": -4.1, "upper_mark_eV": -0.5}, "Te 5s": {"electrons_per_atom": 1.8, "centre_eV": -11.04, "lower_mark_eV": -12.3, "upper_mark_eV": -9.0}, "Te 5p": {"electrons_per_atom": 4.4, "centre_eV": -2.58, "lower_mark_eV": -4.6, "upper_mark_eV": -1.1}}, "shares_within_0.3_eV_of_the_valence_band_top_percent": {"Te 5p": 80, "La 4f": 9, "La 5d": 9, "the rest": 1}, "shares_within_0.3_eV_of_the_conduction_band_bottom_percent": {"Te 5p": 61, "La 5d": 19, "La 4f": 7, "Te 5s": 7, "the rest": 6}, "shares_of_the_highest_filled_state_percent": {"Te 5p": 79, "La 4f": 11, "La 5d": 9, "the rest": 1}, "shares_of_the_lowest_empty_state_percent": {"Te 5p": 57, "La 5d": 23, "Te 5s": 10, "La 4f": 4, "the rest": 6}}, "structure": {"origin_choice": 2, "cell": {"a": 6.983, "c": 8.749}, "sites": [["K", "2a", 0.25, 0.25, 0], ["La", "2b", 0.25, 0.25, 0.5], ["Te", "8m", 0.1088, 0.8912, 0.2764]], "relaxed_in": "r²SCAN+rVV10", "starting_structure": "a calculated one from the Alexandria database"}, "ground_state": {"method": "r²SCAN+rVV10", "program": "our DFT code", "energy_above_hull_meV_per_atom": 7, "magnetic_order": "none"}, "notes_on_the_results": {"notes": ["Part of La 5d lies far down, among the s bands, which pull its lower mark down to −9.5 eV, and can pull its centre too, which comes out at −2.99 eV, so neither is given as a value.", "The highest energy at which K 3p holds most of the states is −14.27 eV, and the next band begins 1.45 eV above that."]}, "run_times": {"this_property": ["Our DFT code, r²SCAN+rVV10 single point with density of states (12 atoms, 100 k-points, 448-point k-mesh for the density of states): 35 s on 16 vCPUs (Intel Xeon)."]}}